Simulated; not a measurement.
{"formula": "LaRu2Ga2B", "space_group": "P4/mmm", "property": "optical response and colour of a metal", "method": {"name": "r²SCAN", "program": "dft", "known_error": "In our tests on 21 metals, its reflectance near 633 nm missed the measured one by 4 percentage points in the median, but by 19 to 28 in copper, TiN and AuAl₂, and in an earlier test by 38 in VN."}, "notes": ["The spectrum is that of independent particles, without local fields or spin–orbit coupling. The free electrons' damping isn't calculated, but taken as 0.1 eV. The transitions between bands are smeared by 0.1 eV, and their lifetimes, which would smooth peaks and dips, are left out.", "A reflectance is a flat surface's at normal incidence, and the colour is that of its mirror reflection in daylight. They and ε are means over polarisations. The film is free-standing and has that mean ε, and the sunlight is AM1.5G. The sphere is far smaller than the wavelength, and a value for a range is a mean over photon energy.", "r²SCAN misplaces the f levels of La, so the transitions from or to them are unreliable.", "The lowest plasmon is taken as the first energy at which ε₁ rises through zero with an ε₂ under 2, or under 5 if that zero is sharp. The strongest peak of energy loss can lie far higher. Over 8 eV ε₁ often grazes zero, so the plasmon can be many eV wide, and another zero could have counted. Its energy hasn't been tested against measurement."], "structure": {"cell": {"a": 4.197, "c": 5.629}, "sites": [["La", "1a", 0, 0, 0], ["Ru", "2e", 0, 0.5, 0.5], ["Ga", "2h", 0.5, 0.5, 0.2373], ["B", "1b", 0, 0, 0.5]], "relaxed_in": "r²SCAN", "starting_structure": "a calculated one from the Alexandria database"}, "values": {"unscreened_plasma_energy_of_free_electrons_eV": 2.71, "polarisation_of_plasmon_and_onset": "none, as they are those of the mean ε", "lowest_plasmon_eV": 14.93, "interband_onset_eV": null, "reflectance_percent": {"450 nm": 41, "550 nm": 43, "633 nm": 47, "650 nm": 48}, "permittivity_at_633_nm": {"ε1": 3.7, "ε2": 17}, "interband_ε2": {"0.5 eV": 48, "0.75 eV": 39, "1 eV": 37, "1.25 eV": 26, "1.5 eV": 15, "2 eV": 16, "3 eV": 13, "5 eV": 10}, "colour_CIELAB": {"L*": 72, "a*": 4, "b*": 3, "C*": 5}, "sunlight_absorbed_by_an_opaque_piece_percent": 50, "daylight_through_a_10_nm_film_percent": 32, "width_of_hyperbolic_range_eV": 0.0, "absorption_of_a_small_sphere_in_water_um2_per_um3": {"400 to 700 nm": 14, "700 to 1350 nm": 6.2}, "mean_interband_ε2_from_800_to_2500_nm": 33}, "ground_state": {"method": "r²SCAN", "program": "dft", "energy_above_hull_meV_per_atom": 0, "magnetic_order": "none"}, "notes_on_the_results": {"notes": ["The free electrons' plasma energy is 2.71 eV (2.7 across c and 2.8 along c). The mean ε₁ first rises through zero at 0.33 eV, but with an ε₂ of 39 that is too damped to count as a plasmon. The lowest zero that is sharp, or has little loss, is the plasmon at 14.93 eV. By axis, the lowest plasmons are: none under 8 eV (a zero at 0.33 eV is too damped) across c and 5.93 eV (a zero at 0.33 eV is too damped) along c.", "Up to 8 eV, the mean ε₂ of the transitions between bands has a local peak of 50 at 0.6 eV. It is already over 1 at 0.3 eV, the lowest energy that is looked at, so no onset is given. A clear window, in which it stays under 1 just above the plasmon, is looked for only where the plasmon lies under 5 eV.", "At 633 nm, depending on the polarisation, it reflects 47% across c and 49% along c, a contrast of 2 points.", "The absorption of a small sphere of it in water has no strong, clear peak between 0.5 and 5 eV, but rises to 49 μm² per μm³ by 5 eV. The sphere's plasmon needs ε₁ near −3.5 and a small ε₂.", "From 5.93 eV to 6.59 eV, ε₁ is negative for one polarisation and positive for another, and that is the widest of several such stretches. But to count as hyperbolic it has to be larger in size than ε₂ in both, and no such range is 0.05 eV wide. Within that stretch it comes nearest at 6.50 eV, where ε is −0.54 + 7.3i across c and 0.66 + 8.4i along c."]}, "run_times": {"this_property": ["r²SCAN single point with independent-particle optics (6 atoms, 576 k-points, 53 empty bands, k·p interpolation between the k-points): 6.2 min on 4 vCPUs (AMD EPYC)."]}}